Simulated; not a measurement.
{"formula": "Ni3(BO3)2", "space_group": "Pnnm", "property": "barrier to an ion's migration", "of": {"ion": "Ni", "charge": 2, "mechanism": "vacancy", "path": "the easiest"}, "method": {"name": "r²SCAN+U (U = 2.4 eV on Ni) in a supercell, on paths from nudged elastic bands in the learned potential PET-OMat", "program": "The DFT code, with UPET 0.3.1 and ASE 3.30 for the paths", "known_error": ""}, "notes": ["The barrier is the least energy, above the lowest form of one isolated vacancy, at which the hops that were found join into an endless path. The energy to make the vacancy, its binding to other defects, and zero-point motion are left out.", "The potential's own figures and the size corrections come from structures that the learned potential PET-OMat relaxed and DFT didn't. The potential was trained on PBE, and has no notion of charge.", "Each energy has its own size correction, for the strain between the defect and its periodic copies, which the potential finds in a cell of 264 atoms. By a sum over point charges, the charge's interaction with its copies makes the barrier too high by about 0.7 eV divided by the static permittivity, which wasn't calculated.", "An element's sites are numbered in the order in which the structure lists them.", "The search follows a limited number of forms and hops, and can miss a lower path.", "Fixed settings of the search for hops, unless a run says otherwise: BFGS relaxes the defect's forms to 0.015 eV/Å or for 150 steps, whichever comes first. Each hop is first relaxed halfway along, in up to 5 of the roomiest ways past the atoms in between. Only hops that may bear on a barrier, and a few more, get a band, by one of those ways. Another way gets one only if its middle lies below that band's top, so a lower way can be missed. A band starts with 5 to 9 images between its ends, and has springs of 1 eV/Å² and the improved tangent. FIRE moves it to 0.3 eV/Å or for 25 steps, and then, with its top image climbing and looser limits for the others, to 0.04 eV/Å or for 80 steps. A band that passes a resting place is split there. A top image that hasn't settled is then moved on its own, by BFGS. A hop is given up if its ends relax to other places, if over 0.12 eV/Å is left on its top image, or if an atom jumps over 2.2 Å between images. In a larger cell BFGS relaxes each form and saddle to 0.01 eV/Å or for 110 steps, with a saddle kept from moving along its unstable mode, or along its band if none is found. It counts as lost there if its fastest atom's distance to one of its 4 nearest neighbours changes by over 0.3 Å. Any band still running 120 minutes into the search is stopped, and so is any relaxation at 180 minutes.", "Fixed settings of the denser bands in PET-OMat: up to 12 hops that still have no saddle, and may decide the easiest path or the barrier that was asked for, get such bands from two starts, and keep the lower. Those have 7 to 35 images between their ends, whatever number the run has set, and springs of 5 eV/Å². FIRE moves them whole for up to 250 steps, and only then do their top images climb, by BFGS. They are given up 220 minutes into the search, and in this potential the search's other two limits on time are 180 minutes longer than usual.", "Fixed settings of DFT's correction of a hop: it takes up to 10 quasi-Newton steps, which start from the potential's force constants and move no atom over 0.2 Å. They end once the next is predicted to change the energy by under 0.02 eV, or 0.06 after the last that is allowed, and that change is added. A saddle whose first forces reach 0.15 eV/Å (rms) is also tested by a step off it, if any step is left.", "The remaining notes are on the crystal's structure and ground state.", "In our tests on oxides of divalent Mn or Ni, the gap in r²SCAN with a U was mostly too narrow, by up to 1.8 eV.", "r²SCAN+U can choose the wrong magnetic order, or give one to a crystal that really has none."], "caution": "Some of these results are doubtful; see the notes after them.", "structure": {"cell": {"a": 4.467, "b": 5.408, "c": 8.311}, "sites": [["Ni", "2a", 0, 0, 0], ["Ni", "4f", 0, 0.5, 0.1837], ["B", "4g", 0.4577, 0.254, 0], ["O", "4g", 0.2469, 0.6762, 0], ["O", "8h", 0.2007, 0.7019, 0.3598]], "relaxed_in": "r²SCAN+U (U = 2.4 eV on Ni)", "starting_structure": "a measured one from the Crystallography Open Database"}, "values": {"barrier_eV": 1.73, "path_crosses_the_crystal": "along a", "hops_calculated_in_DFT": [{"between": "Ni1 and Ni2", "length_Å": 3.45, "direction": "in the ac plane", "saddle_above_the_lowest_form_eV": 1.73}, {"between": "Ni1 and Ni2", "length_Å": 3.11, "direction": "in the bc plane", "saddle_above_the_lowest_form_eV": 1.93}], "neighbours_of_the_moving_ion": {"at_the_limiting_saddle": "3 O at 1.91 to 2.05 Å, 1 more O at 2.23 Å and 4 B at 2.56 to 2.97 Å", "nearest_other_atom_there": "O at 2.62 Å", "nearest_O_there_had_they_not_moved": "1.67 to 2.11 Å", "nearest_O_when_it_is_on_its_lattice_site": "6 at 2.03 to 2.13 Å"}, "size_correction_in_the_barrier_eV": -0.04, "by_the_learned_potential_alone": {"barrier_eV": 1.81, "energies_along_the_limiting_hop_without_size_correction_eV": [0.0, 0.42, 1.16, 1.57, 1.73, 1.73, 1.85, 1.34, 1.07], "limiting_hop_bows_by_Å": 0.6}}, "ground_state": {"method": "r²SCAN+U", "program": "dft", "energy_above_hull_meV_per_atom": 0, "magnetic_order": "antiferromagnetic"}, "notes_on_the_results": {"notes": ["The supercell has 88 atoms and repeats every 8.9 Å, with the crystal's lattice held. The vacancy is made by removing Ni²⁺, against a uniform background charge, so no polaron goes with it.", "As the potential relaxes it, without DFT, the vacancy is lowest at Ni1. It is 1.13 eV higher at Ni2.", "The supercell's net moment is 2.0 μB with the vacancy at rest, and 2.0 at the saddle, where the moving Ni has 1.6. Each was started from one pattern of spins, and other states of the spins or orbitals, which weren't searched, could shift the barrier. Hops that differ only in the spins of their two sites count as one, so another of them may be lower.", "On the potential's vacancy and saddle, r²SCAN+U found forces of 0.18 eV/Å (rms). Relaxing them in r²SCAN+U moved atoms by up to 0.13 Å. That took 2 steps for the vacancy and 1 step for the saddle.", "Of 6 candidate hops, the potential has a finished band for 2. Those with no finished band include one from Ni2 to Ni2, of 3.68 Å, whose roughly relaxed middle lies at 3.04 eV.", "Joining hops into one network in all three directions takes 1.93 eV, by a calculation that rests partly on structures which only the potential relaxed.", "For such a defect a potential can be much farther from DFT than for a simple ion in a salt. To the potential this lattice is squeezed, with a mean pressure of 3.9 GPa, which can shift its own values. PET-OMat learned the oxides and fluorides of Ni with a Hubbard U. PET-OMat takes no spins as input, and learned mostly from parallel ones.", "In the supercell the potential has 1.85 eV for the saddle that limits its own easiest path, and on the same structures, with no atom moved, a second potential, MACE-MPA-0, has 1.84 eV."]}, "run_times": {"this_property": ["The learned potential PET-OMat, relaxations and nudged elastic bands for a vacancy's hops, then single points of the smaller cell in MACE-MPA-0 (87 atoms, at least 2 paths, minima and saddles relaxed again with 263 atoms): 6.8 min on 16 vCPUs (AMD EPYC).", "The learned potential PET-OMat, finite-difference Hessian to precondition DFT's steps, 3 runs (87 atoms): 75 to 80 s each on 4 vCPUs (AMD EPYC), summing to 3.9 min.", "r²SCAN+U single point, 12 runs (87 atoms, 1 k-point, spin-polarised, charged cell): 43 to 93 s each on 4 vCPUs, summing to 13 min.", "Together these used 2.9 vCPU-hours."]}}